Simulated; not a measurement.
{"series": "Zr in the voids of amorphous equal alloys of Ru", "what_changes": "the other metal", "about": "These values are gathered from the members' own records, and the series may have further members that aren't given here. A pair of members is compared in the methods that have both. The methods disagree on it if two put it in opposite orders, each by more than any stated margin, and it's otherwise too close to tell if one is within that margin. Signs are counted likewise. A percentage is null where the mean size is within the margin. Agreement between methods doesn't show that they're right.", "quantities": [{"quantity": "the mean solution energy of an extra atom that was put into a void, against its element, in eV", "methods_and_checks": ["Plane-wave PAW DFT, on paths that a learned potential proposed, in cells of 100 to 120 atoms that learned potentials quenched. The other methods are single points on them, and PBEsol's and RPBE's are scaled to their own volumes. This missed its check. In 16 scored cases in glasses of metals alone, the main method's mean barrier was on average 48% from the measured activation energy of diffusion (Hahn et al., 1987; Dörner and Mehrer, 1991; Sharma et al., 1994; Faupel et al., 2003; Rigoni et al., 2024), and too low in all, where our mark was 20%. So these single hops' barriers and rates shouldn't be taken for those of long-range diffusion. Changes between guests in one glass were off by a mean of 0.18 eV, or 65% of their measured size, and 8 of the 8 over 0.3 eV had the right sign. Ag's mean barrier in CuZr was 32% over a doubtful measurement that we had set aside beforehand. No solution energy was checked. Sites differ, so in nitrides and carbides a case's mean solution energy has a standard error of about 0.24 eV (34% of its typical size), and its mean barrier one of 0.23 eV (18%). In other hosts those are 0.16 eV (26%) and 0.18 eV (16%)."], "members": [{"member": "amorphous Ru₅₀Ti₅₀", "note": "5 of 6 places gave a value. In 4 of 6 places it took a host atom's site.", "r²SCAN": 0.21, "PBEsol": 0.12, "RPBE": 0.14}, {"member": "amorphous Ru₅₀Zr₅₀", "note": "In 4 of 6 places it took a host atom's site. Its record has doubts on 1 of 6 places.", "r²SCAN": 0.06, "PBEsol": -0.08, "RPBE": 0.02}, {"member": "amorphous Ru₅₀Ta₅₀", "note": "In 2 of 6 places it took a host atom's site. Its record has doubts on 1 of 6 places.", "r²SCAN": 0.4, "PBEsol": 0.32, "RPBE": 0.36}], "agreement": {"margin": 0.05, "all methods": {"on_each_member's_sign": {"agree": 2, "disagree": 1}, "on_each_pair's_order": {"agree": 3, "disagree": 0}}, "PBEsol against r²SCAN": {"on_each_member's_sign": {"agree": 2, "disagree": 1}, "on_each_pair's_order": {"agree": 3, "disagree": 0}, "mean_difference": -0.103, "mean_absolute_difference_as_percent_of_the_mean_size": 46.3, "mean_absolute_difference_in_changes_between_members_as_percent_of_their_mean_size": 17.6}, "RPBE against r²SCAN": {"on_each_member's_sign": {"agree": 2, "disagree": 0, "too_close_to_tell": 1}, "on_each_pair's_order": {"agree": 3, "disagree": 0}, "mean_difference": -0.05, "mean_absolute_difference_as_percent_of_the_mean_size": 22.4, "mean_absolute_difference_in_changes_between_members_as_percent_of_their_mean_size": 8.8}}}, {"quantity": "the mean barrier of the lowest single hop that was found from where it came to rest, in eV", "methods_and_checks": ["Plane-wave PAW DFT, on paths that a learned potential proposed, in cells of 100 to 120 atoms that learned potentials quenched. The other methods are single points on them, and PBEsol's and RPBE's are scaled to their own volumes. This missed its check. In 16 scored cases in glasses of metals alone, the main method's mean barrier was on average 48% from the measured activation energy of diffusion (Hahn et al., 1987; Dörner and Mehrer, 1991; Sharma et al., 1994; Faupel et al., 2003; Rigoni et al., 2024), and too low in all, where our mark was 20%. So these single hops' barriers and rates shouldn't be taken for those of long-range diffusion. Changes between guests in one glass were off by a mean of 0.18 eV, or 65% of their measured size, and 8 of the 8 over 0.3 eV had the right sign. Ag's mean barrier in CuZr was 32% over a doubtful measurement that we had set aside beforehand. No solution energy was checked. Sites differ, so in nitrides and carbides a case's mean solution energy has a standard error of about 0.24 eV (34% of its typical size), and its mean barrier one of 0.23 eV (18%). In other hosts those are 0.16 eV (26%) and 0.18 eV (16%)."], "members": [{"member": "amorphous Ru₅₀Ti₅₀", "note": "5 of 6 places gave a value. In 4 of 6 places it took a host atom's site.", "r²SCAN": 1.31, "PBEsol": 1.25, "RPBE": 1.19}, {"member": "amorphous Ru₅₀Zr₅₀", "note": "In 4 of 6 places it took a host atom's site. Its record has doubts on 1 of 6 places.", "r²SCAN": 1.15, "PBEsol": 1.23, "RPBE": 1.09}, {"member": "amorphous Ru₅₀Ta₅₀", "note": "In 2 of 6 places it took a host atom's site. Its record has doubts on 1 of 6 places.", "r²SCAN": 1.74, "PBEsol": 1.79, "RPBE": 1.6}], "agreement": {"margin": 0.05, "all methods": {"on_each_member's_sign": {"agree": 3, "disagree": 0}, "on_each_pair's_order": {"agree": 2, "disagree": 0, "too_close_to_tell": 1}}, "PBEsol against r²SCAN": {"on_each_member's_sign": {"agree": 3, "disagree": 0}, "on_each_pair's_order": {"agree": 2, "disagree": 0, "too_close_to_tell": 1}, "mean_difference": 0.0233, "mean_absolute_difference_as_percent_of_the_mean_size": 4.5, "mean_absolute_difference_in_changes_between_members_as_percent_of_their_mean_size": 23.7}, "RPBE against r²SCAN": {"on_each_member's_sign": {"agree": 3, "disagree": 0}, "on_each_pair's_order": {"agree": 3, "disagree": 0}, "mean_difference": -0.107, "mean_absolute_difference_as_percent_of_the_mean_size": 7.6, "mean_absolute_difference_in_changes_between_members_as_percent_of_their_mean_size": 13.6}}}, {"quantity": "the mean energy at that hop's top, against the guest's element, in eV", "methods_and_checks": ["Plane-wave PAW DFT, on paths that a learned potential proposed, in cells of 100 to 120 atoms that learned potentials quenched. The other methods are single points on them, and PBEsol's and RPBE's are scaled to their own volumes. This missed its check. In 16 scored cases in glasses of metals alone, the main method's mean barrier was on average 48% from the measured activation energy of diffusion (Hahn et al., 1987; Dörner and Mehrer, 1991; Sharma et al., 1994; Faupel et al., 2003; Rigoni et al., 2024), and too low in all, where our mark was 20%. So these single hops' barriers and rates shouldn't be taken for those of long-range diffusion. Changes between guests in one glass were off by a mean of 0.18 eV, or 65% of their measured size, and 8 of the 8 over 0.3 eV had the right sign. Ag's mean barrier in CuZr was 32% over a doubtful measurement that we had set aside beforehand. No solution energy was checked. Sites differ, so in nitrides and carbides a case's mean solution energy has a standard error of about 0.24 eV (34% of its typical size), and its mean barrier one of 0.23 eV (18%). In other hosts those are 0.16 eV (26%) and 0.18 eV (16%)."], "members": [{"member": "amorphous Ru₅₀Ti₅₀", "note": "5 of 6 places gave a value. In 4 of 6 places it took a host atom's site.", "r²SCAN": 1.51, "PBEsol": 1.37, "RPBE": 1.33}, {"member": "amorphous Ru₅₀Zr₅₀", "note": "In 4 of 6 places it took a host atom's site. Its record has doubts on 1 of 6 places.", "r²SCAN": 1.21, "PBEsol": 1.14, "RPBE": 1.11}, {"member": "amorphous Ru₅₀Ta₅₀", "note": "In 2 of 6 places it took a host atom's site. Its record has doubts on 1 of 6 places.", "r²SCAN": 2.14, "PBEsol": 2.1, "RPBE": 1.97}], "agreement": {"margin": 0.05, "all methods": {"on_each_member's_sign": {"agree": 3, "disagree": 0}, "on_each_pair's_order": {"agree": 3, "disagree": 0}}, "PBEsol against r²SCAN": {"on_each_member's_sign": {"agree": 3, "disagree": 0}, "on_each_pair's_order": {"agree": 3, "disagree": 0}, "mean_difference": -0.0833, "mean_absolute_difference_as_percent_of_the_mean_size": 5.1, "mean_absolute_difference_in_changes_between_members_as_percent_of_their_mean_size": 10.8}, "RPBE against r²SCAN": {"on_each_member's_sign": {"agree": 3, "disagree": 0}, "on_each_pair's_order": {"agree": 3, "disagree": 0}, "mean_difference": -0.15, "mean_absolute_difference_as_percent_of_the_mean_size": 9.3, "mean_absolute_difference_in_changes_between_members_as_percent_of_their_mean_size": 8.6}}}]}